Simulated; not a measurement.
{"formula": "Sr2YAlTe5", "space_group": "Cmc2_1", "property": "point defect", "of": {"defect": "interstitial H"}, "method": {"name": "r²SCAN+rVV10 supercell at one k-point, searched from several starting structures in PBEsol, corrected for its size, and set against HSE06's band edges", "program": "VASP 6.6.1, with our DFT code for the band edges and the permittivity, and pydefect 0.10.1 for the correction", "known_error": "Hydrogen's levels were 0.07 eV from measured ones on average in eight semiconductors; formation energies were 0.5 eV off for Schottky and Frenkel pairs, nearly all in halides, and a like calculation of neutral oxygen vacancies was 0.8 eV off."}, "notes": ["Charges from +1 to −1 were calculated, in a supercell of 54 atoms whose images lie 11.9 Å apart. There, at one mean-value k-point, away from Γ, VASP relaxed eleven defect structures with PBEsol, and then, with r²SCAN+rVV10, the best at each charge that the defect held. A relaxation stops, often at its first step in the second functional, once it is predicted to gain under 4 meV more in the first or 8 meV in the second, and that gain is counted. One that runs out of steps may have up to 50 meV left. The size correction (after Kumagai and Oba) uses a static permittivity of 13.4 to 14.5 by axis.", "H₂ is taken as no richer than at 1000 K and 1 bar, and all else is at 0 K.", "Only its likeliest places were calculated, so a lower one may have been missed. Only the nearest neighbours are listed, so longer bonds may be left out.", "The remaining notes are on the crystal's structure and ground state.", "The gap in r²SCAN+rVV10 is typically 20 to 30% too narrow, by our tests.", "With spin–orbit coupling a gap in r²SCAN+rVV10 is usually too narrow, so it needn't be nearer the real one than the gap without."], "values": {"host_band_gap_eV": 1.76, "stable_charges": [1, -1], "transition_levels": [{"charges": "+1/-1", "above_valence_band_eV": 0.79, "below_conduction_band_eV": 0.98}], "formation_energy_with_fermi_level_at_valence_band_top_eV": {"+1": 0.88, "-1": 2.45}, "formation_energy_with_fermi_level_in_mid_gap_eV": 1.57, "growth_for_these_energies": {"favours_the_defect": "most", "chemical_potentials_from_elements_at_0_K_eV": {"H": -0.71}, "in_equilibrium_with": ["H₂ gas at 1000 K and 1 bar"]}}, "structure": {"cell": {"a": 4.361, "b": 19.802, "c": 13.788}, "sites": [["Sr", "4a", 0, 0.1196, 0], ["Sr", "4a", 0, 0.1237, 0.3566], ["Y", "4a", 0, 0.2044, 0.6563], ["Al", "4a", 0, 0.4393, 0.255], ["Te", "4a", 0, 0.0429, 0.6451], ["Te", "4a", 0, 0.2945, 0.0046], ["Te", "4a", 0, 0.3124, 0.3172], ["Te", "4a", 0, 0.3554, 0.6767], ["Te", "4a", 0, 0.5014, 0.4177]], "relaxed_in": "r²SCAN+rVV10", "starting_structure": "a calculated one from the Alexandria database"}, "ground_state": {"method": "r²SCAN+rVV10", "program": "our DFT code", "energy_above_hull_meV_per_atom": 9, "magnetic_order": "none"}, "notes_on_the_results": {"notes": ["Aligned by the mean electrostatic potential, HSE06's valence-band top lies 0.25 eV below r²SCAN+rVV10's, and its conduction-band bottom 0.10 eV above r²SCAN+rVV10's, whose gap is 1.41 eV with the supercell's settings. These values leave out spin–orbit coupling, which narrows the ground state's gap by 0.24 eV. Unless it is said below, a deep level stays put while those edges move, so its depth changes by that edge's shift.", "The level (+1/−1) takes more than one electron at once (negative U), and there the charge 0 lies 0.40 eV higher with its hole self-trapped (and its self-interaction taken out).", "At a charge of +1, it has 1 Te at 1.72 Å. At a charge of −1, it has 1 Al at 1.77 Å and 2 Y at 2.29 Å.", "The following capture's numbers are only for information, and aren't settled, since one of its two states is never stable. At a charge of 0 the defect can capture an electron from the conduction-band bottom, which frees 1.38 eV. The atoms then move, by 4.1 amu^½ Å in mass-weighted distance, and give 0.57 eV to phonons, so the emission peaks at 0.81 eV. Of that relaxation, 0.10 eV is the correction for the cell's size, mostly for the ions' polarisation beyond it. The motion and its forces are only those within the cell. By the forces that set off that motion, the phonons' mean energy is 69 meV, and so the Huang–Rhys factor is 8.2. That makes the band 0.47 eV wide at half its height in the cold, and 0.50 eV at 300 K. The two states' parabolas cross 0.29 eV up, which is the classical barrier to capture without light. Any error in HSE06's gap passes into these energies. This capture is at the level (0/−1), 0.38 eV above the valence-band top and 1.38 eV below the conduction-band bottom. That isn't among the levels above, since the state at a charge of 0 misses being stable by 0.40 eV where it comes nearest. In that state the hole traps itself. 33% of its orbital is on one Te, with 11% on one H, 11% on another Te and 14% in all on two Y, up to 4.7 Å away. The first Te's 2 bonds to Y, of 3.04 Å, lengthen by 0.03 Å, and its 3 bonds to Sr, of 3.37 Å, lengthen by between 0.03 and 0.15 Å.", "With the Fermi level at the valence-band top, the formation energy is 2.07 eV at a charge of 0. By these runs that charge is never stable."]}, "run_times": {"this_property": ["Our DFT code, r²SCAN single point, 2 runs (18 atoms): 27 s (20 k-points) and 69 s (80 k-points) on 4 vCPUs (AMD EPYC).", "Our DFT code, r²SCAN single point with band energies (18 atoms, 20 k-points, bands at 54 k-points): 29 s on 16 vCPUs (AMD EPYC).", "Our DFT code, r²SCAN single point with band energies, 3 runs (18 atoms): from 31 s (20 k-points, bands at 10 k-points) to 64 s (60 k-points, bands at 4 k-points) on 4 vCPUs, summing to 2.1 min.", "Our DFT code, HSE06 single point (18 atoms, 24 k-points): 4.6 min on 32 vCPUs (Intel Xeon).", "Our DFT code, r²SCAN DFPT Γ-point phonons, permittivity and Born charges with their ground state (18 atoms, 24 k-points, 162-point k-mesh for the density and further k-points of its own for the field's response): 4.7 min on 16 vCPUs (Intel Xeon).", "pydefect, finite-size charge corrections, 20 runs: 2 to 4 s each on 4 vCPUs, summing to 53 s.", "Its runs, timed or not, include those on the perfect crystal, and any on an element, but not those behind its hull of competing phases."]}}